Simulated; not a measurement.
{"material": "amorphous Fe₇₅B₁₈Co₇", "nominal_atomic_percent": {"B": 18.0, "Co": 7.0, "Fe": 75.0}, "how_its_cells_were_made": "The learned potential PET-OMat-S 1.0 cooled 4 melts of about 100 atoms (starting temperature 2400 to 2600 K) at 67 to 71 K/ps, with its pressure corrected to DFT's, to 45% of their starting temperature, and then to 300 K in a few ps. VASP, in r²SCAN at one k-point, with collinear spin from a ferromagnetic start, then relaxed each glass's atoms and volume at 0 K. So fast a quench leaves more disorder than a real glass has, and the composition may really crystallise or unmix.", "cell": "Number 2 of 4. One cell's values scatter about the glass's.", "atoms_in_the_cell": {"B": 19, "Co": 7, "Fe": 77}, "structure": {"method": "A learned potential's quench, relaxed in r²SCAN by VASP.", "cubic_cell_side_angstrom": 10.328, "positions_angstrom": {"B": [[3.09, 4.25, 8.0], [2.96, 6.15, 5.6], [1.29, 6.24, 5.27], [9.49, 3.74, 8.46], [2.66, 7.41, 9.73], [4.98, 4.5, 2.81], [0.03, 1.35, 1.44], [1.24, 6.77, 8.92], [1.48, 3.69, 0.33], [5.39, 1.28, 9.87], [5.01, 6.66, 7.6], [6.65, 4.32, 8.76], [8.03, 8.09, 4.74], [2.03, 8.57, 2.25], [10.26, 3.11, 4.41], [9.44, 8.58, 0.91], [6.46, 5.49, 10.14], [7.72, 4.09, 5.69], [6.7, 6.99, 4.88]], "Co": [[8.51, 5.89, 5.36], [3.44, 2.95, 9.6], [4.27, 2.96, 4.14], [2.5, 10.23, 6.62], [2.92, 0.95, 4.65], [2.13, 1.12, 2.55], [6.12, 7.3, 1.09]], "Fe": [[3.13, 2.41, 6.82], [6.89, 4.92, 1.85], [6.36, 0.68, 1.42], [4.13, 9.22, 2.47], [2.92, 6.36, 7.72], [2.55, 5.32, 9.93], [5.49, 2.5, 8.06], [3.98, 9.1, 4.89], [1.7, 5.3, 1.89], [8.4, 3.84, 3.73], [9.48, 4.92, 1.69], [0.59, 3.12, 2.25], [0.24, 5.2, 3.96], [3.69, 0.59, 8.79], [1.2, 3.48, 8.41], [1.41, 1.09, 8.32], [4.8, 0.64, 6.37], [1.94, 3.06, 4.28], [9.82, 4.1, 6.39], [8.28, 2.59, 1.63], [0.23, 7.32, 2.59], [4.07, 1.22, 1.18], [6.4, 9.01, 6.06], [1.79, 8.8, 8.51], [4.59, 5.2, 0.95], [8.28, 9.7, 8.07], [8.85, 9.98, 5.42], [7.6, 1.42, 9.54], [0.92, 7.58, 0.44], [4.6, 7.14, 9.59], [6.14, 2.75, 2.78], [7.75, 3.26, 7.52], [0.72, 1.45, 5.84], [4.84, 4.96, 8.77], [9.98, 1.17, 3.51], [3.3, 5.11, 3.85], [5.04, 9.34, 0.2], [6.19, 4.96, 4.4], [3.28, 7.18, 1.44], [5.89, 3.2, 0.26], [6.78, 7.51, 8.62], [7.55, 0.93, 3.69], [5.15, 0.73, 3.8], [7.16, 0.97, 6.74], [1.22, 9.52, 4.25], [8.47, 5.65, 8.22], [6.12, 2.76, 5.52], [4.25, 8.69, 7.52], [9.6, 7.8, 9.02], [8.43, 7.71, 6.79], [4.28, 4.61, 6.27], [5.98, 10.12, 8.48], [0.58, 9.77, 1.78], [2.09, 8.0, 6.13], [9.99, 2.57, 10.14], [8.7, 2.19, 5.44], [2.61, 9.53, 0.38], [8.36, 6.66, 0.48], [8.95, 9.07, 3.09], [8.08, 6.61, 3.14], [1.78, 1.57, 0.29], [0.3, 6.49, 7.15], [2.49, 7.33, 3.81], [1.88, 4.46, 6.19], [5.14, 6.77, 3.15], [7.53, 9.02, 0.06], [9.48, 1.58, 7.77], [0.07, 5.27, 9.8], [3.22, 3.4, 1.8], [0.15, 9.41, 7.0], [8.65, 0.28, 1.31], [6.43, 8.85, 3.46], [10.12, 7.66, 4.92], [8.16, 4.12, 10.09], [4.76, 7.0, 5.61], [6.5, 5.39, 6.83], [10.18, 10.14, 9.76]]}}, "density": {"method": "The volume that VASP's r²SCAN gave after the learned potential's quench.", "known_error": "Against 31 measured amorphous metals it was 3% high on average, and its root-mean-square error in a change was 9%.", "g_per_cm3": 7.41}}